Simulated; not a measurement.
{"formula": "SrNb2O4", "space_group": "Pbcm", "property": "point defect", "of": {"defect": "F on O's site", "site": ["O", "4d", 0.4886, 0.8507, 0.25]}, "method": {"name": "HSE06 supercell at one k-point, with the atoms held where r²SCAN left them after a search in PBEsol, and corrected for its size", "program": "VASP 6.6.1, with our DFT code for the band gap and the permittivities, and pydefect 0.10.1 for the correction", "known_error": "Twenty donors' levels were 0.13 eV from measured ones on average, but the eight deeper than 0.1 eV were 0.3 off and the worst 1.2."}, "notes": ["The remaining notes are on the crystal's structure and ground state.", "The gap in r²SCAN is typically 20 to 30% too narrow, by our tests."], "caution": "Some of these results are doubtful; see the notes after them.", "structure": {"cell": {"a": 5.092, "b": 12.537, "c": 5.879}, "sites": [["Sr", "4d", 0.1987, 0.0036, 0.25], ["Nb", "4c", 0.3454, 0.25, 0], ["Nb", "4d", 0.1572, 0.7472, 0.25], ["O", "4d", 0.4876, 0.6461, 0.25], ["O", "4d", 0.4886, 0.8507, 0.25], ["O", "8e", 0.0093, 0.1445, 0.5044]], "relaxed_in": "r²SCAN", "starting_structure": "a calculated one from the Materials Project"}, "values": {"host_band_gap_eV": 1.89, "stable_charges": null, "transition_levels": [{"charges": "+1/-1", "above_valence_band_eV": null, "below_conduction_band_eV": null}]}, "ground_state": {"method": "r²SCAN", "program": "our DFT code", "energy_above_hull_meV_per_atom": 0, "magnetic_order": "none"}, "notes_on_the_results": {"notes": ["Charges from +1 to −3 were calculated, in a supercell of 112 atoms whose images lie 11.8 Å apart. There, at one mean-value k-point, away from Γ, VASP relaxed 20 defect structures with PBEsol, and then, with r²SCAN, the best at each charge that the defect held. A relaxation stops, often at its first step in the second functional, once it is predicted to gain under 4 meV more in the first or 8 meV in the second, and that gain is counted. One that runs out of steps may have up to 50 meV left. The size correction (after Kumagai and Oba) uses a static permittivity of 8.0 to 14.1 by axis. Of three sites it is on the one that is lowest at a charge of +1, by 0.04 and 0.25 eV in PBEsol. Its other charges were started only there, and on another site its levels may differ.", "VASP then ran HSE06 on four of the defect's structures and on the perfect cell, with the atoms held. Those are the states that were stable in r²SCAN or might become so, and the hybrid hasn't tested any other charge. The valence-band top is the perfect cell's highest level, moved by r²SCAN's step from its k-point to the true top, and the gap of 1.9 eV is HSE06's by our DFT code.", "The study in r²SCAN has these doubts. A charge more negative than −1 would be unusual for this defect, and isn't counted. Its last electrons may be trapped on the host's atoms beside it. Whether a charge more positive than 0 is stable isn't known, since that turns on an energy that this method can't give. Whether a charge more negative than −1 is stable isn't known, since that turns on an energy that this method can't give. The hybrid ran only on its structures, so a level beside a charge of −2 isn't settled here either.", "As the Fermi level rises through the gap, the defect's charge seems to go from +1 to −1, then −2. (+1/−1) isn't settled: at a charge of 0, the search for a trapped hole found only one that has at most a quarter of its orbital on any one atom, and whose depth this method can't give. Such a carrier can still be a small polaron that one atom shares with its neighbours. By r²SCAN or r²SCAN+rVV10, with the self-interaction taken out, most that we examined had over two thirds of their orbital on seven atoms. Whatever that state's energy, the charges +1 and −1 cross 0.63 eV above the valence-band top and 1.26 eV below the conduction-band bottom, so the acceptor level is at least that deep. The charge of +1 may not be stable at all, since the state at a charge of 0 may lie lower. (−1/−2) isn't settled, and came out 1.87 eV above the valence-band top and 0.02 eV below the conduction-band bottom.", "Counting from the valence-band top, the study from r²SCAN's energies, in the same gap, has (+1/−1) unsettled at 0.53 eV; (−1/−2) at 1.75 eV. Not all of that study's levels are settled.", "At a charge of +1, it has 3 Nb at 2.24 to 2.27 Å, 1 Sr at 2.45 Å and 1 O at 2.71 Å, where O had 3 Nb at 2.12 Å, 1 Sr at 2.42 Å and 1 O at 2.57 Å. At a charge of −1, it has 3 Sr at 2.35 to 2.48 Å and 4 O at 2.45 to 2.84 Å, where O had 3 Nb at 2.12 Å, 1 Sr at 2.42 Å and 2 O at 2.57 to 2.94 Å (of which 3 Nb are now 3.12 to 4.08 Å away and 1 O is now 4.43 Å away), and lies 2.0 Å off the site. At a charge of −2, with one unpaired electron and 71% of the atoms' spin on two Nb, it has 3 Sr at 2.35 to 2.52 Å and 4 O at 2.43 to 2.82 Å, where O had 3 Nb at 2.12 Å, 1 Sr at 2.42 Å and 2 O at 2.57 to 2.94 Å (of which 3 Nb are now 3.16 to 4.16 Å away and 1 O is now 4.48 Å away), and lies 2.0 Å off the site.", "That near the conduction-band bottom, and at so high a charge, (−1/−2) may not lie in the gap at all, given the error of the correction for the cell's size.", "At a charge of −1 and −2 it has moved so far that it is really an interstitial beside a vacancy. Only the nearest neighbours are listed, so longer bonds may be left out."]}, "run_times": {"this_property": ["Our DFT code, r²SCAN single point (28 atoms, 24 k-points): 16 s on 4 vCPUs (Intel Xeon 6975P-C).", "Our DFT code, HSE06 single point with band energies (28 atoms, 64 k-points, bands at 3 k-points): 2.8 min on 32 vCPUs (AMD EPYC).", "Our DFT code, r²SCAN single point with band energies (28 atoms, 64 k-points, bands at 4 k-points): 27 s on 4 vCPUs (AMD EPYC).", "Our DFT code, r²SCAN DFPT Γ-point phonons, permittivity and Born charges with their ground state (28 atoms, 48 k-points, further k-points of its own for the field's response): 2.4 min on 16 vCPUs (AMD EPYC).", "pydefect, finite-size charge corrections, 34 runs: 2 to 7 s each on 4 vCPUs, summing to 96 s.", "Its runs, timed or not, include those on the perfect crystal, and the semilocal search for the defect's structures."]}}